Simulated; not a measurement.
{"formula": "ZnS", "space_group": "P6_3mc", "property": "the electronic and static permittivities, Born charges and optical vibrations at Γ", "method": {"name": "the dielectric response, starting from the crystal as relaxed in revPBE", "program": "our DFT code", "run_in": "revPBE", "as_run": ["Our DFT code calculated the response to a field and the vibrations at Γ by perturbation theory in revPBE, for the relaxed crystal. The k-mesh may be coarse for the vibrations. It wasn't refined further, since a small error in their forces would change the static permittivity by under 4%."], "by_quantity": ["birefringence: revPBE, of the electrons alone, at long wavelengths; in size", "refractive index: revPBE, of the electrons alone, at long wavelengths"], "in_general": "Perturbation theory gives the electronic permittivity and, except in most magnets, the Born charges. Where it can't take the ground state's functional, another stands in. Harmonic vibrations give the ions' part. Against measurements, r²SCAN's electronic permittivity was typically 5% off (HSE06's 2%), at worst 31% high or 66% low, and the top frequency 3%. Across 120 crystals, r²SCAN's static permittivity was typically 4% off below 20, and 21% above. Our DFT code gives the electrons' response and force constants. A repeat uses VASP. Our own scripts take slopes where runs give only forces or Berry phases, impose symmetry and sum rules, find the modes, and apply Gonze and Lee's formulas."}, "notes": ["Our DFT code calculated the response to a field and the vibrations at Γ by perturbation theory in revPBE, for the relaxed crystal. The k-mesh may be coarse for the vibrations. It wasn't refined further, since a small error in their forces would change the static permittivity by under 4%."], "structure": {"cell": {"a": 3.881, "c": 6.358}, "sites": [["Zn", "2b", "1/3", "2/3", 0], ["S", "2b", "1/3", "2/3", 0.3749]], "relaxed_in": "revPBE", "starting_structure": "a measured one from the Crystallography Open Database"}, "values": {"electronic_permittivity": 5.76, "static_permittivity": 9.4, "refractive_index": 2.399, "birefringence": 0.022, "lowest_optical_vibration_at_Γ_in_cm⁻¹": 71, "highest_vibration_at_Γ_without_the_longitudinal_shift_in_cm⁻¹": 312, "highest_vibration_at_Γ_with_the_longitudinal_shift_in_cm⁻¹": 320}, "notes_on_the_results": {"notes": ["Electronic permittivity ε∞, with the ions held: 5.72 in the plane of a and b and 5.83 along c, with a mean of 5.76. Well below the gap and above the vibrations, the mean gives a refractive index of 2.399, and the birefringence is 0.022, with the higher index for a field along c.", "Born charges in e, as means over directions: Zn +2.04, S −2.04. For a shift and a field along c they are +2.11 and −2.11.", "Static permittivity, with the ions free and the cell held: 9.20 in the plane of a and b and 9.88 along c, with a mean of 9.43. Of the 3.67 that the ions add to the mean, 2.32 comes from the vibration at 252 cm⁻¹ (kinetic energy 67% S and 33% Zn) and 1.35 from that at 246 cm⁻¹ (67% S and 33% Zn). The polar vibrations' mean frequency, weighted by what each adds and taken over inverse squares, is 250 cm⁻¹.", "Optical vibrations at Γ, without the longitudinal shift, in cm⁻¹: 71 (×2), 184, 246*, 252* (×2), 257 (×2), 312. Those marked * are infrared-active. The lowest one's kinetic energy is 77% Zn and 23% S, and the highest one's 98% S. With the field that a long polar wave brings, the highest frequency in any direction is 320 cm⁻¹, and that vibration's kinetic energy is 67% S and 33% Zn."]}, "run_times": {"this_calculation": ["Our DFT code, revPBE DFPT Γ-point phonons, permittivity and Born charges with their ground state (4 atoms, 245 k-points, 384-point k-mesh for the field's response in a reduced basis): 1.9 min on 4 vCPUs (Intel Xeon)."]}}